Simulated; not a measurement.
{"formula": "NbCoRhGa", "space_group": "F-43m", "property": "relaxed structure and formation energy", "method": {"name": "r²SCAN", "program": "dft", "known_error": "On magnetic metals in our tests, it missed measured formation enthalpies by 0.08 eV per atom and volumes by 2% on average. Its competing phases and elements may have used any of our builds. Put on one zero, their energies agreed within 0.13 meV per atom in nine of ten, but about one magnetic run in fifty ended in another state."}, "notes": ["A learned potential took the relaxation's first steps, and DFT finished it. No distortion of lower symmetry was looked for, except any that an order of spins or orbitals brings, so the crystal may be unstable against one.", "The hull is built from a list of measured and predicted phases of these elements, in the same method. Most of those were relaxed by a learned potential and then loosely by DFT, which in a few left the potential's cell as it was.", "In our tests the cohesive energies of 22 transition metals missed by 0.4 eV per atom on average, and a compound carries its elements' errors in proportion.", "Our list of phases has no other structure of this formula, so none was compared.", "r²SCAN puts the magnetic metals Cr, Fe and Co too low in energy beside many of their compounds, so one that has been made can seem unstable, most of all where that element is among its competing phases. In our tests, the formation energies of CoSb, Co₂P, Zr₂Co, HfCo₂, FeGe, FeSi and Cr₃Si lay about 0.1 to 0.2 eV per atom above measured ones, but those of Pt's alloys with Cr or Fe (CrPt₃, FePt, FePt₃ and Fe₃Pt) lay about as far below.", "r²SCAN can give a metal moments that are too large, or that the real one lacks, and can choose the wrong order."], "caution": "Some of these results are doubtful; see the notes after them.", "structure": {"cell": {"a": 6.1}, "sites": [["Nb", "4a", 0, 0, 0], ["Co", "4c", 0.25, 0.25, 0.25], ["Rh", "4d", 0.75, 0.75, 0.75], ["Ga", "4b", 0.5, 0.5, 0.5]], "relaxed_in": "r²SCAN", "before_relaxation": {"source": "a calculated one from the Alexandria database", "space_group": "I-4m2", "cell": {"a": 3.971, "c": 7.202}, "sites": [["Nb", "2a", 0, 0, 0], ["Co", "2c", 0, 0.5, 0.25], ["Rh", "2d", 0, 0.5, 0.75], ["Ga", "2b", 0, 0, 0.5]]}}, "values": {"formation_energy_eV_per_atom": -0.49, "energy_above_hull_meV_per_atom": 26, "cohesive_energy_eV_per_atom": 5.35, "band_gap_eV": 0.0, "states_at_fermi_level_per_eV_per_atom": 0.12, "unenhanced_sommerfeld_coefficient_mJ_per_K2_per_mol_of_atoms": 0.29, "density_g_per_cm3": 9.5, "volume_Å3_per_atom": 14.18, "magnetic_order": "ferromagnetic", "kind_of_order_is_decided_in_this_method": true, "net_moment_μB_per_formula_unit": 2.0, "dimensions_of_bonding": 3, "is_polar": false, "nearest_neighbours_Å": {"Co–Ga": 2.64, "Nb–Co": 2.64, "Rh–Ga": 2.64}, "neighbours": {"Nb": "4 Co at 2.64 Å, 4 Rh at 2.64 Å and 6 Ga at 3.05 Å", "Co": "4 Nb at 2.64 Å, 4 Ga at 2.64 Å and 6 Rh at 3.05 Å", "Rh": "4 Ga at 2.64 Å, 4 Nb at 2.64 Å and 6 Co at 3.05 Å", "Ga": "4 Co at 2.64 Å, 4 Rh at 2.64 Å and 6 Nb at 3.05 Å"}, "lowest_mixture_of_other_formulas": [{"formula": "Co2NbGa", "space_group": "Fm-3m", "share_of_atoms": 0.5, "formation_energy_eV_per_atom": -0.344, "structure_is_from": "the Materials Project"}, {"formula": "Rh2NbGa", "space_group": "I4/mmm", "share_of_atoms": 0.5, "formation_energy_eV_per_atom": -0.687, "structure_is_from": "Alexandria"}], "energy_above_that_mixture_meV_per_atom": 26}, "notes_on_the_results": {"notes": ["The states at the Fermi level are averaged over about 0.1 eV. Its bands overlap so little that this average may be what gives it most of them, so they and the Sommerfeld coefficient are only rough.", "The crystal's relaxation moved far from the starting structure.", "The crystal's relaxation began in space group I-4m2 with 4 atoms in the primitive cell, and ended within 0.03 Å of the higher symmetry of space group F-43m.", "The formation energy is relative to bcc Nb, ferromagnetic fcc Co (lower in r²SCAN than its usual form), fcc Rh and α-Ga.", "It has no gap, as the valence and conduction bands overlap, by at least 0.17 eV."]}, "run_times": {"relaxation_and_ground_state": ["The learned potential PET-OMat, first guess at the structure, which DFT may not use (4 atoms): 7 s on 4 vCPUs (AMD EPYC).", "r²SCAN single point, 14 runs: from 5 s (4 atoms, 8×8×8 k-mesh, spin-polarised, light settings) to 53 s (8 atoms, 768 k-points, spin-polarised) on 4 vCPUs, summing to 3.9 min.", "r²SCAN relaxation (4 atoms, 800 k-points, spin-polarised, 5 steps): 27 s on 4 vCPUs (Intel Xeon).", "r²SCAN relaxation, 7 runs (spin-polarised): from 8 s (8 atoms, 360 k-points, 2 steps) to 55 s (4 atoms, 16×16×16 k-mesh, 6 steps) on 16 vCPUs, summing to 3.8 min.", "r²SCAN single point with band energies, 3 runs (4 atoms, 16×16×16 k-mesh, spin-polarised): from 10 s (bands at 2 k-points) to 26 s (bands at 132 k-points) on 4 vCPUs, summing to 47 s.", "r²SCAN single point with band energies (4 atoms, 16×16×16 k-mesh, bands at 415 k-points, spin-polarised): 15 s on 16 vCPUs (Intel Xeon).", "Together these used 85 vCPU-minutes."]}}